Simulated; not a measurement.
{"formula": "Pr2USe5", "space_group": "Pnma", "property": "surface energy and band edges", "of": {"face": "(0 0 1)", "termination": "Se, with 3 Se at 0.23 Å beneath it as cut"}, "method": {"name": "r²SCAN+rVV10 on a slab", "program": "our DFT code", "known_error": "Magnets with a gap are untested, and on ten faces of other crystals ionisation energies were on average 0.8 eV too low in r²SCAN and 0.4 eV off in HSE06, and up to 1.7 and 1.1 too low."}, "notes": ["The slab was started in the crystal's magnetic order, and no other was tried at the face.", "Its f electrons can settle in other orbitals than the crystal's, which isn't checked directly. In our tests that moved a metal's surface energy by about 0.1 J/m², and made an oxide's far too high.", "The moments are sizes, for each element's outermost atoms, however deep those lie. Each is within a sphere whose radius is about 0.4 of its atom's shortest bond, so a change in that bond at the face changes the value by that alone.", "The cut breaks 11.4 Pr–Se (3.04 to 3.22 Å) and 1.9 U–Se (3.02 Å) bonds per nm², for the two new faces together.", "The slab's atoms weren't shaken in DFT, so any distortion that orders the orbitals at the face may have been missed. In our tests with a U on six faces whose ions have a choice of orbitals, shaking lowered two surface energies, by 12 and 23%.", "The band edges leave out the 4f levels of Pr, which may really lie in the gap and set the ionisation energy or the affinity.", "The slab is bare and stoichiometric. A learned potential (PET-OMat) chose its cut and starting positions, from which r²SCAN+rVV10 relaxed it, with its middle held. A reconstruction may have been missed.", "The remaining notes are on the crystal's structure and ground state.", "Pr is calculated as trivalent, with its 4f electrons held in the core, so their moment and levels are left out. Its PAW file is pslibrary's, regenerated with an added f projector that was set by agreement with VASP.", "A partly filled 5f shell has several states in r²SCAN, and a calculation can end in one that is up to 0.1 eV per atom above the lowest, with another gap and another ranking of the magnetic orders.", "The ground state's moments on uranium are the spins alone, without the orbital moments that spin–orbit coupling brings. The real moments on uranium, and their order, may be quite different, or they may vanish.", "r²SCAN puts the filled 5f levels of uranium too high and the empty ones too low, so the real gap may be much wider than r²SCAN's.", "r²SCAN+rVV10 can choose the wrong magnetic order, or give one to a crystal that really has none."], "caution": "Some of these results are doubtful; see the notes after them.", "values": {"surface_energy_J_per_m2": 0.61, "ionisation_energy_eV": 5.24, "electron_affinity_eV": 4.92, "gap_at_face_eV": 0.32, "tensile_surface_stress_averaged_over_directions_N_per_m": 1.4, "outer_atoms_move_out_from_slab_middle_A": {"Se": -0.01}, "moment_within_spheres_of_topmost_atoms_μB": {"U": 1.92}, "their_moment_within_spheres_in_the_crystal_μB": {"U": 1.95}}, "structure": {"cell": {"a": 12.394, "b": 8.493, "c": 7.883}, "sites": [["Pr", "8d", 0.1775, 0.0006, 0.0249], ["U", "4c", 0.4895, 0.25, 0.0752], ["Se", "4c", 0.2147, 0.25, 0.3043], ["Se", "4c", 0.3152, 0.25, 0.8304], ["Se", "4c", 0.4993, 0.25, 0.4575], ["Se", "8d", 0.094, 0.0437, 0.6647]], "relaxed_in": "r²SCAN+rVV10", "starting_structure": "a calculated one from the Materials Project", "slab": {"atoms": 96, "thickness_A": 23.6, "surface_cell": {"a": 8.49, "b": 12.39, "gamma": 90.0}}}, "ground_state": {"method": "r²SCAN+rVV10", "program": "our DFT code", "energy_above_hull_meV_per_atom": 0, "magnetic_order_without_4f_moments": "antiferromagnetic", "kind_of_order_is_decided_in_this_method": false}, "notes_on_the_results": {"notes": ["Those differ slightly, which adds to the error of any difference between the runs, and can by itself fail a check.", "A calculation of the band edges in HSE06 failed.", "Spin–orbit coupling is left out, which can narrow the gap, and move a band edge by up to about 1 eV if that has U character.", "The remaining notes are on the crystal's structure and ground state.", "The magnetic order is undecided, since the lowest states are too close to rank with confidence.", "The gap depends on the order: in r²SCAN+rVV10 and on the same k-points, another state, with a net moment of 2.0 μB per formula unit, has a gap that is 0.09 eV narrower.", "A further run in VASP shows that spin–orbit coupling may open, close or invert a gap in the ground state."]}, "run_times": {"this_property": ["The learned potential PET-OMat, first guess at the structure, which DFT may not use (32 atoms): 11 s on 4 vCPUs (AMD EPYC).", "The learned potential PET-OMat, screening and relaxations of candidate slabs, 4 runs: from 63 s (at most 96 atoms, 1 face) to 9.0 min (at most 96 atoms, 14 faces) on 16 vCPUs (AMD EPYC), summing to 15 min.", "Our DFT code, r²SCAN+rVV10 relaxation in a fixed cell, 8 runs (spin-polarised, cell with vacuum): from 2.5 min (32 atoms, 9 k-points, 5 steps) to 9.7 min (96 atoms, 6 k-points, 5 steps) on 16 vCPUs, summing to 47 min.", "Our DFT code, r²SCAN+rVV10 single point, 13 runs (spin-polarised): from 49 s (32 atoms, 48 k-points) to 12 min (96 atoms, 8 k-points, cell with vacuum) on 16 vCPUs, summing to 58 min.", "Our DFT code, r²SCAN+rVV10 single point with band energies, 5 runs (spin-polarised): from 30 s (32 atoms, 24 k-points, bands at 1 k-point) to 17 min (96 atoms, 12 k-points, bands at 14 k-points, cell with vacuum) on 16 vCPUs, summing to 34 min.", "Our DFT code, HSE06 single point, 2 runs (32 atoms, 8 k-points, spin-polarised): 16 to 52 min each on 32 vCPUs (AMD EPYC).", "Our DFT code, PBEsol+U single point, 2 runs (32 atoms, 4 k-points, spin-polarised): 64 s to 1.9 min each on 4 vCPUs (AMD EPYC).", "Our DFT code, PBEsol+U search for the lowest filling of the orbitals (32 atoms, 4 k-points, spin-polarised, light settings): 6.8 min on 16 vCPUs (AMD EPYC).", "Our DFT code, HSE06 single point, with its SCF unconverged, 3 runs (64 atoms, spin-polarised, cell with vacuum): from 25 min (6 k-points) to 54 min (4 k-points) on 32 vCPUs, summing to 2.0 h.", "Our DFT code, HSE06 single point, with its SCF unconverged, 2 runs (32 atoms, 6 k-points, spin-polarised, cell with vacuum): 8.0 to 15 min each on 16 vCPUs (AMD EPYC).", "Our DFT code, r²SCAN+rVV10 single point, with its SCF unconverged (64 atoms, 16 k-points, spin-polarised, cell with vacuum): 43 min on 32 vCPUs (Intel Xeon).", "Our DFT code, r²SCAN+rVV10 single point (64 atoms, 16 k-points, spin-polarised, cell with vacuum): 2.1 h on 32 vCPUs (Intel Xeon).", "Our DFT code, r²SCAN+rVV10 single point with band energies, with its SCF unconverged (64 atoms, 16 k-points, bands at 16 k-points, spin-polarised, cell with vacuum): 38 min on 32 vCPUs (Intel Xeon).", "Our DFT code, r²SCAN+rVV10 single point with band energies (64 atoms, 16 k-points, bands at 16 k-points, spin-polarised, cell with vacuum): 4.2 h on 32 vCPUs (Intel Xeon).", "Our DFT code, HSE06 single point, out of memory (64 atoms, 6 k-points, spin-polarised, cell with vacuum): 73 s on 16 vCPUs (Intel Xeon).", "Together these used 393 vCPU-hours.", "These runs were for 4 cuts of its faces together."]}}